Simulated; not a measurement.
{"title": "Diffusion of Nb through IrSi, by Ir vacancies", "series": ["Guests in IrSi, on the Ir site", "Nb in silicides, on a metal's site"], "method": "Plane-wave PAW DFT in our DFT code, in a neutral periodic cell of the ideal crystal, of fixed size, at 0 K, with no zero-point energy or spin–orbit coupling. The learned potential PET-OMat-S 1.0 proposed starting structures, and gives none of the values. r²SCAN relaxed them with quicker settings: a 2×2×2 k-mesh, a smearing of 0.2 eV, coarser grids, larger cores for a host's late metals, and plane waves that fade out around 390 eV. r²SCAN's energies are single points at those structures, on a 6×6×5 mesh (interpolated from a coarser one) with that cutoff at 570 eV and a search for lower electronic and magnetic states, and are extrapolated from a smearing of 0.1 eV to none. PBEsol, RPBE and optB86b-vdW gave single points on the coarse mesh, with spin only where r²SCAN has moments and with those structures stretched to each one's own lattice, and take r²SCAN's correction for the mesh.", "search": "The potential found 19 forms and tried 113 paths between them. r²SCAN then made 27 relaxations, screened the saddles that could matter by single points, and made 30 climbing-image elastic bands, from bent starts. No saddle's vibrations were calculated. The search allows one vacancy, within 5.1 Å of the guest, and at most one host atom on a wrong site, so it leaves out clusters of vacancies. This is diffusion through the perfect lattice, while in a real film grain boundaries are often much faster.", "definitions": "The migration barrier is the highest saddle of the lowest path found on which the guest can travel without end, over the defect's lowest form. The pair has to travel as a whole, so the vacancy must also get round the guest, or leave it and come back. A binding energy is positive where the two attract. The activation energies are the highest saddle over the lone guest on its site, with and without the cost of making the vacancy, and hold at low temperature while few guests are paired. But where a vacancy costs less than the binding energy, most guests on these sites are paired in equilibrium, so the one with equilibrium vacancies counts from the pair, and equals the migration barrier. Clusters aren't allowed for. A guest that prefers another sort of site has to pay that difference too. A removed host atom goes to a reservoir at either of two limits. Each is where the host meets that pure element (face-centred cubic Ir; diamond-cubic Si) or, if that comes first, where the other element's vacancies cost nothing. Each method has its own limits, which are named as in r²SCAN. These are outer bounds, which ignore antisites, the host's other compounds and any that the guest would form. A relaxation volume is by how much the defect would swell the crystal at a fixed shape (which the bulk modulus also assumes), and directions are on the conventional cell's three axes.", "known_errors": "Against measurements, the main method's activation energies with equilibrium vacancies, taken at a pure element's chemical potential or midway between the two and not at these records' narrower limits, were 51% off on average (2.25 eV, and at worst 101% too high, for Mo in MoSi₂) for 10 cases in TiC, ZrC, NbC, NiAl, MoSi₂, TiSi₂, CoSi₂ and TiN, and 9 were too high. That misses our mark for the values. The other functionals erred alike. The cell's size and the search's limits explain a part. The rest, which wasn't tested, is probably that real samples are off stoichiometry, and diffuse by clusters of defects or along boundaries. So diffusion in a real film may be many decades faster. The barrier wasn't checked apart from the other terms. In tests, a final mesh 1.6 times as dense moved 9 barriers by 0.01 eV on average (0.4% of their size, and 0.03 eV at most), and 21 vacancies' formation energies by 0.03 eV on average (1.4% of their size, and 0.13 eV at most). Cells of twice the size moved 14 barriers by 0.09 eV on average (3.0% of their size, and 0.39 eV at most), and 12 vacancies' formation energies by 0.07 eV on average (2.3% of their size, and 0.29 eV at most). VASP in our DFT code's place moved 7 barriers by 0.01 eV on average (0.3% of their size, and 0.02 eV at most), and 4 vacancies' formation energies by 0.01 eV on average (0.3% of their size, and 0.02 eV at most). The search can miss a lower path or form. Of 53 routes that a test searched again, twice as hard and with other potentials, 4 ended with a saddle or a resting form over 0.1 eV lower, and 2 with one that much higher, by up to 23% of the barrier. Binding energies are less sure in proportion. The denser mesh moved 7 of them by 0.03 eV on average (9% of their size, and 0.06 eV at most), and the larger cells moved 10 by 0.04 eV (10%, and 0.14 eV at most).", "doubts": ["Some of these results are doubtful; see the notes after them."], "host": {"name": "IrSi", "structure": "MnP type", "space_group": "Pnma (62)", "r²SCAN lattice constants, Å": [5.54, 3.259, 6.265], "r²SCAN bulk modulus, GPa": 242, "supercell": "96 sites, at least 11.61 Å from their images", "formation energy, eV per atom": {"r²SCAN": -0.73, "PBEsol": -0.73, "RPBE": -0.66, "optB86b-vdW": -0.65}, "r²SCAN mean Bader charges, e": {"Ir": -1.32, "Si": 1.32}, "r²SCAN chemical potentials, in eV from the pure elements'": {"Ir-rich": {"Ir": 0.0, "Si": -1.46}, "Si-rich": {"Ir": -1.46, "Si": 0.0}}}, "values": {"migration barrier, eV": {"r²SCAN": 3.1, "PBEsol": 3.02, "RPBE": 2.81, "optB86b-vdW": 2.86}, "vacancy's formation energy, eV": {"against pure Ir": {"r²SCAN": 1.83, "PBEsol": 1.8, "RPBE": 1.65, "optB86b-vdW": 1.65}, "Ir-rich": {"r²SCAN": 1.83, "PBEsol": 1.8, "RPBE": 1.65, "optB86b-vdW": 1.65}, "Si-rich": {"r²SCAN": 0.37, "PBEsol": 0.34, "RPBE": 0.32, "optB86b-vdW": 0.36}}, "activation energy with equilibrium vacancies, eV": {"Ir-rich": {"r²SCAN": 4.76, "PBEsol": 4.61, "RPBE": 4.3, "optB86b-vdW": 4.34}, "Si-rich": {"r²SCAN": 3.3, "PBEsol": 3.15, "RPBE": 2.97, "optB86b-vdW": 3.04}}, "binding energy of the lowest pair, eV": {"r²SCAN": 0.18, "PBEsol": 0.21, "RPBE": 0.16, "optB86b-vdW": 0.17}, "activation energy at a fixed concentration of vacancies, eV": {"r²SCAN": 2.93, "PBEsol": 2.81, "RPBE": 2.65, "optB86b-vdW": 2.69}, "r²SCAN binding energy of a pair 4.48 Å apart, partly with the quicker settings, eV": 0.0, "the path's highest hop that moves the guest": {"in which": "the guest moves 4.21 Å", "its top over the lowest pair, eV": {"r²SCAN": 2.66, "PBEsol": 2.99, "RPBE": 2.64, "optB86b-vdW": 2.78}}, "directions": "That barrier is for travel along [0 1 0] or any equivalent. A vacancy that goes further than 5.1 Å from the guest wasn't tried, and might open more directions at that barrier.", "migration barrier within the (0 0 1) plane or any equivalent (an upper bound), eV": {"r²SCAN": 3.38, "PBEsol": 3.43, "RPBE": 3.2, "optB86b-vdW": 3.34}, "migration barrier in all three dimensions (an upper bound), eV": {"r²SCAN": 3.57, "PBEsol": 3.69, "RPBE": 3.2, "optB86b-vdW": 3.34}, "agreement": "r²SCAN, PBEsol, RPBE and optB86b-vdW put the migration barrier from 2.81 to 3.10 eV, a spread of 9% of r²SCAN's value."}, "rates": {"about": "Each is log₁₀ of a rate in s⁻¹, as ν exp(−E/kT) with that functional's energy. ν is 2.8 THz, the frequency in a sine-shaped well of the limiting hop's r²SCAN height, length and mass. That leaves out the entropy and the number of equivalent hops, which can add two or more decades, and an error of 0.1 eV is 0.75 decades at 400 °C.", "one pair's passages over the highest saddle": {"100 °C": {"r²SCAN": -29.5, "PBEsol": -28.4, "RPBE": -25.5, "optB86b-vdW": -26.2}, "400 °C": {"r²SCAN": -10.8, "PBEsol": -10.2, "RPBE": -8.6, "optB86b-vdW": -9.0}, "800 °C": {"r²SCAN": -2.1, "PBEsol": -1.7, "RPBE": -0.7, "optB86b-vdW": -1.0}}}, "the lowest form, in r²SCAN": {"form": "The guest is on a site of Ir, 0.1 Å from its centre. Empty site: Ir (4.1 Å from the guest).", "guest's nearest atoms' distances, Å": {"Si": [2.53, 2.57, 2.63, 2.66, 2.67, 2.67], "Ir": [2.67, 2.82, 2.84, 2.87, 3.13, 3.21]}, "guest's Bader charge, e": 1.33, "guest's Bader volume, Å³": 12.6, "guest's moment, μB": 0.0, "relaxation volume, Å³": 0.2, "atoms around the guest (x y z from it, Å)": "Si -1.08 1.58 1.65; Si -1.10 -1.68 1.61; Si 0.91 0.05 2.47; Si -1.99 0.00 -1.77; Ir 2.60 -0.06 0.61; Si 1.82 -1.77 -0.84; Si 1.87 1.74 -0.78; Ir -2.76 0.06 0.60; Ir -0.04 1.52 -2.39; Ir -0.05 -1.51 -2.44; Ir 0.01 3.12 0.19; Ir -0.01 -3.21 0.09"}, "the highest saddle, in r²SCAN": {"on a hop in which": "an atom of Ir moves 3.01 Å", "that atom's nearest atoms' distances, Å": {"Si": [2.32, 2.34, 2.51, 2.67], "Ir": [2.73], "Nb": [2.86]}, "guest's nearest atoms' distances, Å": {"Si": [2.52, 2.52, 2.54, 2.58, 2.62, 2.71], "Ir": [2.86, 3.07, 3.1, 3.11, 3.14, 3.2]}, "guest's Bader charge, e": 1.08, "guest's Bader volume, Å³": 13.8, "guest's moment, μB": 0.0, "relaxation volume, Å³": 5.5, "atoms around the guest (x y z from it, Å)": "Si 1.59 1.71 -0.93; Si 1.55 -1.67 -1.08; Si -1.34 -1.61 1.44; Si -1.37 1.65 1.44; Si 0.38 -0.12 2.59; Si -2.05 0.01 -1.78; Ir 2.12 1.06 1.60; Ir -3.03 0.02 0.47; Ir -0.28 1.57 -2.66; Ir -0.30 -1.56 -2.67; Ir -0.26 -3.13 -0.10; Ir -0.27 3.19 -0.08"}, "path": {"about": "Energies here are r²SCAN's with the quicker settings, over form A, which is the lowest with the final ones. These hops can be repeated without end, and each round advances the guest by 1.63 Å along [0 1 0] on average.", "forms": {"A": {"energy, eV": 0.0, "form": "The guest is on a site of Ir, 0.1 Å from its centre. Empty site: Ir (4.1 Å from the guest)."}, "B": {"energy, eV": 0.18, "form": "The guest is on a site of Ir, 0.14 Å from its centre. Empty site: Ir (4.6 Å from the guest)."}, "C": {"energy, eV": 1.12, "form": "The guest is on a site of Ir, 0.26 Å from its centre. Empty site: Ir (2.7 Å from the guest)."}}, "hops": [{"from": "A", "to": "B", "in which": "an atom of Ir moves 2.69 Å", "top, eV": 3.02}, {"from": "B", "to": "C", "in which": "an atom of Ir moves 3.01 Å", "top, eV": 3.11}, {"from": "C", "to": "B", "in which": "an atom of Ir moves 3.01 Å", "top, eV": 3.11}, {"from": "B", "to": "A", "in which": "an atom of Ir moves 2.69 Å", "top, eV": 3.02}, {"from": "A", "to": "A", "in which": "the guest moves 4.21 Å", "top, eV": 2.78}]}, "notes_on_the_results": {"doubts": ["A host atom's hop limits the path, and atoms can take wrong sites well under its top. Cycles with two host atoms on wrong sites weren't tried, so the barrier is an upper bound."]}, "run_times": ["r²SCAN relaxation of the perfect supercell, in our DFT code (96 atoms): 40 s on 16 vCPUs (AMD EPYC).", "r²SCAN single points at the full cutoff, on the fine mesh with a search for lower electronic states, and on the coarse mesh, in our DFT code, 11 runs (95 to 96 atoms): 29 to 55 s each on one H100.", "single points in PBEsol, RPBE, optB86b-vdW, in our DFT code, 4 runs (95 to 96 atoms): 10 to 58 s each on one H100.", "relaxations of a reference crystal or molecule in each functional, in our DFT code, 8 runs (1 to 8 atoms): 7 to 105 s each on 8 vCPUs (AMD EPYC).", "a search for forms and paths with the learned potential PET-OMat-S 1.0, which only proposes structures (95 atoms): 1,275 s on 8 vCPUs (AMD EPYC).", "a stretch of the search for the lowest path, which is many r²SCAN relaxations and elastic bands, in our DFT code (95 atoms): 593 s on one H100.", "a search for single sites' forms with the learned potential PET-OMat-S 1.0, which only proposes structures, 2 runs (95 to 96 atoms): 52 to 237 s each on 4 vCPUs (Intel Xeon).", "r²SCAN relaxations of one site, in our DFT code, 2 runs (95 to 96 atoms): 61 to 140 s each on 8 vCPUs (AMD EPYC, AMD EPYC 9755)."]}